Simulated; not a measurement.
{"fragment": "SiCl3", "formula": "SiCl3", "face": "C54-TiSi₂(111)", "about": "Part of a network of reactions for the thermal atomic layer deposition of TiSi2 on itself. The slab was cut from the crystal at rev-vdW-DF2's lattice (a = 4.805, b = 8.267, c = 8.541 Å), and is 6.9 Å thick, with its lowest 42% of atoms held and Si outermost. In rev-vdW-DF2 it had the lowest surface energy of 26 endings of 9 low-index faces that aren't polar, each in its smallest cell, at chemical potentials midway between those of the film's equilibria with its two neighbouring solids. In rev-vdW-DF2's tests of this slab with Cl, CO and an adatom, a finer k-mesh than the energies' moved an energy of adsorption by up to 0.01 eV (1.1%), a wider cell (where the site was the same) by 0.006 eV (0.5%), and more held layers by 0.04 eV (3.5%), where the percentages are of those energies' mean size. The film is taken to be this form of the crystal, though it may grow in another, or be amorphous.", "method": "Plane-wave PAW DFT. rev-vdW-DF2 made the structures and vibrations, from starts that learned potentials proposed, and r²SCAN+rVV10, optB88-vdW and RPBE are single points on those structures. optB88-vdW is close kin to rev-vdW-DF2, so their agreement shows little, and RPBE has no dispersion, so it binds large fragments too weakly. A star marks what is adsorbed. Each fragment is alone in its cell on a clean face, where a film that grows is crowded and rough. Energies are electronic, with no zero-point energy unless they say so. The slab is Ti24Si48, with its lowest 30 atoms held, in a cell of 1.36 nm² by 22.5 Å, with a dipole correction. Its k-mesh is 2×2 shifted for structures and 3×3 for energies, which are extrapolated from a Gaussian smearing of 0.2 eV. Each energy had a search for lower electronic states. rev-vdW-DF2's also tested for a magnet, and the other methods have spin only where it found one. Free molecules and solids were relaxed in rev-vdW-DF2 too, in cells and meshes of their own, and each method has one cutoff for them and the slab. Atoms count as bonded within 1.22 times the sum of their covalent radii plus 0.1 Å, and hollows of different stacking aren't told apart. Wavenumbers are with the slab held still, so by the reduced mass the stretch of a bond to one of its atoms is too low, by up to about half where that atom is much the lighter.", "search": "The learned potential PET-MAD relaxed 112 starts, which were made by docking it at random sites. It then tried 64 changes to the lowest. Another learned potential relaxed 144 more starts. DFT relaxed 5 of the proposed structures.", "known_errors": ["Against 9 binding energies of H, O and small molecules on Ru, Rh and Ir, derived from measurements, the mean absolute error was 0.33 eV (29% of the mean size) in rev-vdW-DF2, 0.49 (43%) in r²SCAN+rVV10, 0.33 (29%) in optB88-vdW and 0.29 (25%) in RPBE. In rev-vdW-DF2, all of them were too strong. RPBE's error is mostly that of NH₃ and two alkanes, which it binds too weakly or not at all. In rev-vdW-DF2, 7 differences between them of over 0.2 eV (0.61 on average) were 25% off, and 100% had the right sign. So rev-vdW-DF2 missed our pass mark (0.2 eV and 25%, with differences under 50% off and 85% right in sign). Trends between faces are barely tested. No measured case had a halogen, a precursor or a large ligand, or was on Mo or a compound.", "A random 75 early fragments were searched again, about three times as hard and from another seed. In rev-vdW-DF2 that found a state over 0.1 eV lower (3% of a mean formation energy) in 6 of them, by at most 0.8 eV. The larger ones among them had had about 50 to 65 starts on PET-MAD, where later ones have 112."], "first_starts_that_became_something_else_on_PET-MAD": {"SiCl2* + Cl*": 4}, "formation_energy_eV": {"reaction": "3 HCl(g) + SiH4(g) → SiCl3* + 3.5 H2(g)", "rev-vdW-DF2": -3.26, "r²SCAN+rVV10": -3.26, "optB88-vdW": -3.35, "RPBE": -2.09, "range": "1.26 eV, 42% of their mean size (0.09 eV without RPBE)", "signs": "agree"}, "in_rev-vdW-DF2": {"bonded": "Si to 1 Si and 1 Ti", "bonds_to_the_slab_Å": {"Si2–Ti(s)": [2.61], "Si2–Si(s)": [2.92]}, "own_bonds_Å": {"Cl1–Si2": 2.11, "Si2–Cl3": 2.12, "Si2–Cl4": 2.13}, "bader_charge_e": -0.54, "bader_charges_e": {"Cl1": -0.74, "Si2": 1.66, "Cl3": -0.73, "Cl4": -0.73}, "work_function_eV": {"clean": 4.68, "with_it": 5.35}, "d_band_centre_of_the_bonded_atoms_when_clean_eV": 1.13, "largest_move_of_a_slab_atom_Å": 0.06, "wavenumbers_cm-1": "29 33 41 99 111 112 168 169 243 426 445 461", "poses_and_their_eV_above_it_on_the_structures_mesh": [["Si to 1 Si and 1 Ti", 0.0], ["Si to 1 Si", 0.36]], "structure_Å": "Cl1 0.00 0.00 2.73; Si2 1.50 -0.99 1.61; Cl3 1.49 -2.93 2.46; Cl4 3.26 -0.18 2.51; Ti(s) 1.12 -0.62 -0.94; Si(s) -0.54 -2.30 -0.02"}, "run_times": ["a search for a fragment's poses with the learned potential PET-MAD (76 atoms): 456 s on 16 vCPUs (AMD EPYC).", "relaxations with a learned potential, and not DFT (76 atoms): 6 s on one shared H100.", "rev-vdW-DF2 relaxation of a slab, 6 runs (72 to 76 atoms): 25 to 134 s each on 16 vCPUs (AMD EPYC).", "rev-vdW-DF2 single point on a slab, with a search for lower electronic states, 3 runs (72 to 76 atoms): 15 to 237 s each on 16 vCPUs (AMD EPYC).", "r²SCAN+rVV10 single point on a slab, with a search for lower electronic states, 2 runs (72 to 76 atoms): 68 to 152 s each on 16 vCPUs (AMD EPYC).", "optB88-vdW single point on a slab, with a search for lower electronic states, 2 runs (72 to 76 atoms): 23 to 41 s each on 16 vCPUs (AMD EPYC).", "RPBE single point on a slab, with a search for lower electronic states, 2 runs (72 to 76 atoms): 31 to 37 s each on 16 vCPUs (AMD EPYC).", "rev-vdW-DF2 force constants of an adsorbate by finite differences in the DFT code (76 atoms): 324 s on 16 vCPUs (AMD EPYC)."]}